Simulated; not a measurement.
{"film": "amorphous InGaZnO₄ (cooled at 3 K/ps)", "defect": "an oxygen vacancy", "method": "Plane-wave PAW DFT in VASP 6.6.1, with the potentials In_d, Ga_d_GW, Zn, O and H, at 450 eV, in a periodic amorphous cell of about 72 metal atoms, made self-consistent at the one k-point (¼, ¼, ¼). Each run begins with a rough one in PBEsol, which in a charged cell gives a BRMIX warning, as it starts from neutral atoms. Every run is a single point at a structure that r²SCAN relaxed in our DFT code, in a cell that a learned potential had quenched. A defect's structure is a minimum from a search about one site. It needn't be the lowest there, nor its charge the stable one. The cell has one defect for about 100 O, and a uniform background cancels any charge. Its O are matched to the perfect film's by the least movement, which also names any vacant site, and a distance from the defect is from the nearest of that site and its H. r²SCAN and LAK are meta-GGAs, and HSE06 is a screened hybrid. A quadrupole coupling, as NMR sees it, is C_Q = eQV_zz/h, where V_zz is the largest principal value in size of the electric field gradient at the nucleus, with the atoms at rest and no spin. η is that tensor's asymmetry, from 0 to 1, and near 1 the sign of C_Q means little. Q is 2.85783 for ²H, −25.58 for ¹⁷O, 772 for ¹¹⁵In, 107 for ⁷¹Ga and 122 for ⁶⁷Zn, in mb (Pyykkö, Mol. Phys. 116, 1328, 2018), the last good to 8%. The cores are frozen, so their polarisation is left out. The atoms described are any H, any hydroxyl's O, the nearest metal to any H on metal and, where electrons are trapped, the nearby metal or pair of metals whose spheres gain most s electrons in r²SCAN. Beside an H, those must also match the metals that hold the electrons in our DFT code. If that leaves no O or no metal, the most changed one is added, which is that within 4 Å whose 1s level the defect moves most, up or down. In, Ga and Zn count as bonded to O within 2.65, 2.35 and 2.5 Å, and to H within 2.45, 2.2 and 2.25, and H to O within 1.3.", "film's_making": "The film is modelled by 8 cubic, periodic and stoichiometric cells of 168 atoms, with no surface and no hydrogen of their own. A learned potential cooled each from a melt, at 3 K/ps from 1,900 to 700 K, at no pressure. r²SCAN relaxed the cells to zero pressure, though a cube keeps a shear stress of about 1 GPa, and aged them: it put a vacancy (neutral, and +2) or a proton at each O, or a hydride beside each metal atom, relaxed, undid that and relaxed again, and kept any form that was over 0.04 eV lower with no O–O or metal–metal bond. A wider search can still find lower ones. A sputtered or ALD film isn't made so, and its structure may differ.", "known_errors": "Against PySCF's r²SCAN with all electrons in 11 small molecules, the gradients at In, Ga and Zn were on average 10 to 12% too small with the usual potentials, and 2 to 4% with semicore ones, which free the next s and p shells. With either they were about 4% too small at O, and 3% too large at H. In four cells of amorphous InGaZnO₄, semicore potentials raised In's by 10%, Ga's by 9% and Zn's by 4%. No value here is corrected for that. In five defects' cells with the usual potentials, a cutoff of 600 eV or four k-points moved an element's in r²SCAN by under 1% on average. No larger cell was tried, and no second code has repeated a film.", "lab_check": "Against seven measured couplings of Zn, Ga and O in crystalline oxides and hydroxides, r²SCAN's median miss was 20%, which misses our bar of 15%, LAK's 20% and HSE06's 18%. r²SCAN's were 20 to 26% too small at three Ga, 43% at the one Zn, and up to 17% too large at three O. With semicore potentials, which we tried afterwards, its median miss was 18%. We found none at In or H, or in a film.", "series": "Quadrupole couplings: oxygen vacancies in amorphous InGaZnO₄ (cooled at 3 K/ps)", "cell": {"name": "cell 4, site 88", "atoms_with_no_defect": "In24 Ga24 Zn24 O96", "side_Å": 12.76, "film's_density_g/cm³": 5.88}, "charge": "0", "metals_about_the_vacant_site_in_the_perfect_film": "In2Ga", "atoms_within_4_Å_of_the_defect_or_described_below,_by_their_numbers_in_this_cell,_xyz_in_Å": "the vacant site: 0.00 0.00 0.00; Ga 47: 0.20 1.43 0.79; In 2: 0.02 0.28 -1.76; In 20: 1.36 -1.90 0.32; O 122: 1.71 -1.14 -1.69; O 84: -1.40 2.32 0.60; O 103: 2.42 -0.43 1.39; O 133: 0.04 -1.79 2.25; O 129: 0.32 1.33 2.68; O 99: -2.31 -2.10 0.16; O 118: 1.80 1.62 -2.07; O 152: -1.58 -1.12 -2.59; O 135: -3.21 0.56 -0.49; Ga 33: -2.86 -1.04 -1.30; O 96: 1.57 2.86 0.59; Zn 62: -2.25 -1.47 2.13; O 128: -1.41 1.77 -2.73; In 4: 1.39 -0.47 3.25; O 132: 0.45 -3.67 -0.19; In 19: 3.42 0.25 -1.81; In 11: -2.77 2.56 -1.15", "nuclei": [{"nucleus": "¹⁷O of atom 118", "is": "the most changed O within 4 Å", "neighbours_(and_how_many_O_each_metal_has)": "Ga at 1.83 Å (5 O), Zn at 2.03 Å (4 O), In at 2.14 Å (6 O), In at 2.25 Å (5 O)", "from_the_defect_Å": 3.19, "in_the_perfect_film": "Ga at 1.85 Å (5 O), Zn at 2.08 Å (4 O), In at 2.16 Å (6 O), In at 2.19 Å (6 O)", "moved_from_there_Å": 0.11, "in_the_perfect_film_in_r²SCAN": {"C_Q_MHz": -2.5, "η": 0.94}, "C_Q_MHz": {"r²SCAN": -2.58, "LAK": -2.48, "HSE06": -2.72}, "η": {"r²SCAN": 0.61, "LAK": 0.61, "HSE06": 0.62}}, {"nucleus": "¹¹⁵In of atom 2", "is": "a metal with a share of the trapped electrons", "neighbours": "O at 2.21, 2.25, 2.28, 2.28 and 2.35 Å; nearest metal Ga at 2.81 Å", "from_the_defect_Å": 1.78, "in_the_perfect_film": "O at 2.06, 2.17, 2.17, 2.19, 2.26 and 2.33 Å; nearest metal Zn at 2.98 Å", "moved_from_there_Å": 0.34, "s_electrons_gained_in_r²SCAN": 0.09, "in_the_perfect_film_in_r²SCAN": {"C_Q_MHz": -226, "η": 0.95}, "C_Q_MHz": {"r²SCAN": 141, "LAK": -152, "HSE06": 154}, "η": {"r²SCAN": 0.93, "LAK": 0.95, "HSE06": 0.97}}, {"nucleus": "⁷¹Ga of atom 47", "is": "a metal with a share of the trapped electrons", "neighbours": "O at 1.84, 1.89 and 1.99 Å; nearest metal In at 2.81 Å", "from_the_defect_Å": 1.64, "in_the_perfect_film": "O at 1.82, 1.84, 1.84 and 1.93 Å; nearest metal Zn at 3.05 Å", "moved_from_there_Å": 0.22, "s_electrons_gained_in_r²SCAN": 0.09, "in_the_perfect_film_in_r²SCAN": {"C_Q_MHz": 11.3, "η": 0.97}, "C_Q_MHz": {"r²SCAN": 17.9, "LAK": 18.7, "HSE06": 18.5}, "η": {"r²SCAN": 0.53, "LAK": 0.65, "HSE06": 0.55}}], "other_atoms_within_4_Å": {"columns": "the atom (and its neighbours), its distance from the defect in Å, C_Q in MHz in the perfect film in r²SCAN, the same here in r²SCAN, LAK and HSE06, and η here in r²SCAN", "rows": ["In 20 (5 O, was 6 O) 2.36 -252 -336 -334 -356 0.86", "O 122 (In4, was In4Zn) 2.67 -2.33 -2.83 -2.63 -3.01 0.82", "O 84 (InGa2) 2.77 5.38 4.86 4.55 5.08 0.54", "O 103 (In3) 2.83 4.22 3.88 3.62 4.15 0.48", "O 133 (In2GaZn) 2.88 -2.53 -2.51 -2.34 -2.68 0.88", "O 129 (In2GaZn) 3.01 -2.27 -2.86 -2.70 -2.93 0.70", "O 99 (In2GaZn) 3.13 2.10 2.14 2.02 2.16 0.10", "O 152 (In3Ga) 3.23 4.27 4.20 3.99 4.34 0.38", "O 135 (InGa2) 3.30 6.19 6.02 5.64 6.21 0.17", "Ga 33 (4 O) 3.31 -15.0 -17.6 -17.7 -18.4 0.61", "O 96 (Ga3Zn) 3.31 -2.76 2.83 2.73 2.87 0.55", "Zn 62 (5 O) 3.43 -20.0 -20.7 -21.2 -21.6 0.51", "O 128 (In3Zn) 3.54 -2.29 -2.52 -2.44 -2.56 0.78", "In 4 (6 O) 3.57 231 196 196 208 0.51", "O 132 (In2Zn) 3.70 4.33 4.69 4.34 4.89 0.70", "In 19 (6 O) 3.88 -233 -224 -223 -236 0.90", "In 11 (6 O) 3.94 155 149 148 156 0.27"]}, "run_times": ["r²SCAN ground state, with core levels and field gradients, in VASP, 2 runs (167 to 168 atoms): 668 to 926 s each on 16 vCPUs (AMD EPYC).", "LAK ground state, with core levels and field gradients, in VASP (167 atoms): 737 s on 16 vCPUs (AMD EPYC).", "HSE06 ground state, with core levels and field gradients, in VASP (167 atoms): 2,807 s on 16 vCPUs (Intel Xeon)."]}